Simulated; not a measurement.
{"formula": "Sr3Ga3Ge2TaO14", "space_group": "P321", "property": "band gap under pressure", "method": {"name": "r²SCAN, from cells of slightly less and more volume with the shape and atoms relaxed, at 0 K", "program": "dft", "known_error": "In our tests of r²SCAN on nine mostly stiff crystals without moments, the gap's dE/d ln V was on average 1.0 eV from the measured one and its dE/dP 7 meV per GPa, though a soft crystal's error per GPa can be many times that."}, "notes": ["The slopes leave out spin–orbit coupling, which can change them.", "The remaining notes are on the crystal's structure and ground state.", "In a wide-gap oxide of Ti, V, Nb, Ta, Mo or W, the gap in r²SCAN is typically 0 to 15% below the measured edge of absorption, by our tests."], "values": {"gap_slope_with_pressure_meV_per_GPa": 47.1, "gap_slope_with_log_volume_eV": -4.77, "least_direct_gap_slope_with_log_volume_eV": -4.22, "hydrostatic_bulk_modulus_GPa": 101}, "structure": {"cell": {"a": 8.396, "c": 5.117}, "sites": [["Sr", "3e", 0.4247, 0, 0], ["Ga", "3f", 0.7516, 0, 0.5], ["Ge", "2d", "1/3", "2/3", 0.4689], ["Ta", "1a", 0, 0, 0], ["O", "2d", "1/3", "2/3", 0.804], ["O", "6g", 0.0905, 0.2183, 0.7674], ["O", "6g", 0.1588, 0.695, 0.3204]], "relaxed_in": "r²SCAN", "starting_structure": "a calculated one from the Materials Cloud three-dimensional crystals database, as copied in the data set Massive Atomic Diversity"}, "ground_state": {"method": "r²SCAN", "program": "dft", "energy_above_hull_meV_per_atom": 0, "band_gap_eV": 4.28, "band_gap_with_spin_orbit_eV": 4.27, "magnetic_order": "none"}, "notes_on_the_results": {"notes": ["With 2% less and more volume (steps of 0.02 in ln V), and the shape and atoms relaxed, the pressure changes by +2.12 and −1.94 GPa, which is a bulk modulus of 101 GPa. Each 1% of volume changes a by 0.39% and c by 0.22%.", "The r²SCAN gap changes by +94 meV when squeezed and by −96 meV when stretched, so dE/d ln V is −4.77 eV and dE/dP is 47.1 meV per GPa.", "The least direct gap changes by +82 meV when squeezed and by −87 meV when stretched, so its dE/d ln V is −4.22 eV and its dE/dP is 41.7 meV per GPa."]}, "run_times": {"this_property": ["r²SCAN relaxation in a fixed cell, 5 runs (23 atoms, 180 k-points): from 28 s (2 steps) to 73 s (5 steps) on 16 vCPUs (AMD EPYC), summing to 3.9 min.", "r²SCAN single point with band energies, 3 runs (23 atoms, 36 k-points, bands at 16 k-points): 25 to 34 s each on 4 vCPUs (AMD EPYC), summing to 92 s.", "Together these used 69 vCPU-minutes."]}}